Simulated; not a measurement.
{"material": "amorphous Y₂O₃ on InGaP₂", "family": "amorphous insulators on silicon, germanium and other cubic channels", "design": {"channel": "InGaP2", "host": "Y", "guest": null, "share": 0.3, "nitrogen": 0}, "what": "one periodic stack of amorphous Y₂O₃ and InGaP₂(001), with two interfaces", "formula": "Ga24In24Y50O87P40", "method": "A stack is periodic, with two abrupt interfaces on InGaP₂(001), and has no native oxide, interlayer, hydrogen or fixed charge. Both of the channel's faces end in Ga and In. The insulator has just enough extra anions to take the electrons of the faces' cut bonds. The channel is an unstrained, ordered cell of eight atoms, and not a random alloy. The insulator was melted and quenched between the faces by the learned potential PET-MAD, with every mass set to 25 u, under restraints that keep the channel whole, its back bonds free of anions, the anions apart and the film unpolarised. Then r²SCAN relaxed it for up to about eight steps at one k-point, with the channel's inner planes held, and lined up the two sides by the potentials at their atoms. The insulator's edges are medians over 6 cells of the glass alone, which PET-MAD quenched and r²SCAN relaxed. They are from PBE0 with 1/ε∞ of exact exchange, in one snapshot of PET-MAD's zero-point and 300 K vibrations. The channel's edges are HSE06's at r²SCAN's lattice, with the valence edge raised as spin–orbit coupling raises r²SCAN's. The code is our DFT code, but for the channel's lattice and spin–orbit shift and the glass's ε∞, which are VASP's.", "check_against_measurements": {"summary": "This method failed its check, against internal photoemission from one group on 12 channels and photoemission from seven groups on silicon. Between channels, a change in the insulator's conduction edge over the channel's valence edge was 0.68 eV off (root mean square), where 0.5 was allowed and predicting no change gives 0.70. A change of insulator was 0.69 eV off for electrons, against 0.64, and 0.87 for holes, against 0.92. Without silica, both were about twice as far off as predicting no change. Against internal photoemission, the conduction edges of insulators other than silica lay 0.5 eV too low on silicon, on average, and 0.5 eV too high on germanium. Barriers for holes were 0.7 eV too high on average, and Al₂O₃'s and HfO₂'s on silicon 0.9 to 2.3 eV too high. Nine of the alloy channels weren't compared, SiGe among them. The channel's gap, which the barrier for electrons subtracts, is unchecked, as are the density, the permittivity and the bonds.", "properties": {}}, "caveats": ["The potential feels no long-range field, and it sets where the ions near the interface end up, and so the interface's dipole. Melting eight pairs again in r²SCAN moved their mean barriers by up to 0.7 eV, and the standard errors leave that out.", "A stack has a gap if r²SCAN gives it over 0.3 eV at its one k-point. The others are averaged in, and the mean is unsound if they are the majority.", "By our own rule, a cell is partly crystallised if its cations' strongest Bragg peak is over half a perfect crystal's. Glassy ones have 0.15 to 0.4 of it, and some lie between.", "The hybrid's gaps of these glasses can miss those of real films by about 2 eV either way. Silica's is 9.9 eV against a measured 8.9 (Afanas'ev and Stesmans, 2000)."], "this_stack": {"electron_barrier_ev": 1.961, "hole_barrier_ev": 1.761, "r2scan_gap_at_one_k_point_ev": 0.914}, "mean_of_all_stacks": {"electron_barrier_ev": 1.653, "hole_barrier_ev": 2.069, "percent_with_a_gap": 100.0}, "partly_crystallised": false, "strongest_bragg_peak_of_the_cations": 0.237, "mean_atom_of_the_channel_faces": {"bonds_to_insulator_anions": 2.0, "bonds_to_insulator_cations": 0.062, "bonds_along_the_face": 0.0, "share_with_under_four_bonds": 0.188}, "largest_force_left_ev_angstrom": 0.922, "quench_ps": 13.8, "structure_from_learned_potential": {"lattice_angstrom": [[11.355, 0.0, 0.0], [0.0, 11.355, 0.0], [0.0, 0.0, 32.689]], "sites_fractional": [["Ga", 0.9889, 0.9718, 0.4334], ["In", 0.2948, 0.2959, 0.4338], ["Ga", 0.0315, 0.521, 0.4426], ["In", 0.2033, 0.6916, 0.4442], ["Ga", 0.5036, 0.0123, 0.4307], ["In", 0.7349, 0.2213, 0.4463], ["Ga", 0.5094, 0.5086, 0.4128], ["In", 0.7314, 0.7369, 0.4398], ["P", 0.1142, 0.3749, 0.3945], ["P", 0.3879, 0.137, 0.3895], ["P", 0.1191, 0.8583, 0.3936], ["P", 0.3719, 0.64, 0.3882], ["P", 0.6298, 0.358, 0.3874], ["P", 0.8867, 0.1284, 0.3949], ["P", 0.6088, 0.869, 0.3915], ["P", 0.8868, 0.6252, 0.3971], ["Ga", 0.9994, 0.2503, 0.3494], ["In", 0.247, 0.9971, 0.3508], ["Ga", 0.9979, 0.7476, 0.3498], ["In", 0.2467, 0.4997, 0.3477], ["Ga", 0.5048, 0.2513, 0.3452], ["In", 0.7498, 0.0005, 0.3503], ["Ga", 0.4963, 0.7525, 0.3465], ["In", 0.7578, 0.5016, 0.3497], ["P", 0.1144, 0.125, 0.3039], ["P", 0.3856, 0.375, 0.3039], ["P", 0.1144, 0.625, 0.3039], ["P", 0.3856, 0.875, 0.3039], ["P", 0.6144, 0.125, 0.3039], ["P", 0.8856, 0.375, 0.3039], ["P", 0.6144, 0.625, 0.3039], ["P", 0.8856, 0.875, 0.3039], ["Ga", 0.0, 0.0, 0.2605], ["In", 0.25, 0.25, 0.2605], ["Ga", 0.0, 0.5, 0.2605], ["In", 0.25, 0.75, 0.2605], ["Ga", 0.5, 0.0, 0.2605], ["In", 0.75, 0.25, 0.2605], ["Ga", 0.5, 0.5, 0.2605], ["In", 0.75, 0.75, 0.2605], ["P", 0.1144, 0.375, 0.2171], ["P", 0.3856, 0.125, 0.2171], ["P", 0.1144, 0.875, 0.2171], ["P", 0.3856, 0.625, 0.2171], ["P", 0.6144, 0.375, 0.2171], ["P", 0.8856, 0.125, 0.2171], ["P", 0.6144, 0.875, 0.2171], ["P", 0.8856, 0.625, 0.2171], ["Ga", 0.0, 0.25, 0.1737], ["In", 0.25, 0.0, 0.1737], ["Ga", 0.0, 0.75, 0.1737], ["In", 0.25, 0.5, 0.1737], ["Ga", 0.5, 0.25, 0.1737], ["In", 0.75, 0.0, 0.1737], ["Ga", 0.5, 0.75, 0.1737], ["In", 0.75, 0.5, 0.1737], ["P", 0.1144, 0.125, 0.1303], ["P", 0.3856, 0.375, 0.1303], ["P", 0.1144, 0.625, 0.1303], ["P", 0.3856, 0.875, 0.1303], ["P", 0.6144, 0.125, 0.1303], ["P", 0.8856, 0.375, 0.1303], ["P", 0.6144, 0.625, 0.1303], ["P", 0.8856, 0.875, 0.1303], ["Ga", 0.0011, 0.9995, 0.0847], ["In", 0.2553, 0.2425, 0.0848], ["Ga", 0.9978, 0.4979, 0.0868], ["In", 0.2469, 0.7557, 0.0873], ["Ga", 0.4968, 0.0087, 0.0855], ["In", 0.7503, 0.2511, 0.0859], ["Ga", 0.5068, 0.4947, 0.0878], ["In", 0.7581, 0.7459, 0.0862], ["P", 0.1042, 0.3588, 0.0428], ["P", 0.3912, 0.1343, 0.0354], ["P", 0.1246, 0.8837, 0.0396], ["P", 0.3873, 0.6181, 0.0475], ["P", 0.6334, 0.3923, 0.0411], ["P", 0.8778, 0.1216, 0.0395], ["P", 0.6255, 0.8863, 0.0469], ["P", 0.8979, 0.627, 0.0409], ["Ga", 0.9713, 0.255, 0.9946], ["In", 0.2793, 0.9768, 0.9918], ["Ga", 0.0279, 0.7426, 0.9971], ["In", 0.2205, 0.5178, 0.0132], ["Ga", 0.5277, 0.274, 0.9954], ["In", 0.7164, 0.0288, 0.9952], ["Ga", 0.5076, 0.7522, 0.0122], ["In", 0.7811, 0.5022, 0.9906], ["O", 0.3676, 0.3709, 0.7833], ["O", 0.0727, 0.2766, 0.8479], ["O", 0.676, 0.4729, 0.5534], ["O", 0.7825, 0.9934, 0.8059], ["Y", 0.4196, 0.6699, 0.8363], ["O", 0.8466, 0.164, 0.5021], ["Y", 0.5109, 0.1609, 0.5199], ["O", 0.3966, 0.6581, 0.9121], ["O", 0.2792, 0.1411, 0.8231], ["O", 0.7549, 0.9685, 0.9353], ["Y", 0.6443, 0.434, 0.7157], ["O", 0.1092, 0.6746, 0.5915], ["O", 0.3293, 0.9667, 0.7557], ["O", 0.2602, 0.6855, 0.7073], ["Y", 0.7228, 0.132, 0.7668], ["Y", 0.1982, 0.8183, 0.7543], ["Y", 0.0004, 0.3576, 0.9057], ["O", 0.4887, 0.6451, 0.5357], ["Y", 0.3593, 0.1918, 0.7617], ["O", 0.9803, 0.4416, 0.4896], ["O", 0.7631, 0.0897, 0.7009], ["O", 0.9964, 0.0097, 0.8601], ["Y", 0.8254, 0.2478, 0.6601], ["O", 0.4691, 0.2963, 0.862], ["O", 0.5267, 0.0184, 0.8777], ["Y", 0.0318, 0.1214, 0.6004], ["O", 0.7798, 0.5536, 0.7931], ["Y", 0.552, 0.552, 0.9274], ["O", 0.1437, 0.6393, 0.9757], ["O", 0.3364, 0.1101, 0.5501], ["O", 0.9404, 0.7981, 0.9563], ["O", 0.5081, 0.5763, 0.7776], ["Y", 0.9013, 0.6091, 0.7379], ["O", 0.8952, 0.4052, 0.6012], ["O", 0.5896, 0.9887, 0.5409], ["O", 0.0279, 0.9531, 0.7362], ["O", 0.613, 0.5866, 0.4481], ["Y", 0.8152, 0.5457, 0.6413], ["O", 0.9349, 0.4869, 0.8596], ["O", 0.0303, 0.7128, 0.7763], ["O", 0.081, 0.0447, 0.4725], ["Y", 0.2181, 0.5915, 0.9127], ["Y", 0.1376, 0.0498, 0.6901], ["O", 0.7562, 0.5694, 0.9295], ["O", 0.3641, 0.3589, 0.6125], ["Y", 0.1512, 0.8887, 0.8766], ["O", 0.3397, 0.6399, 0.6244], ["O", 0.2872, 0.9426, 0.6713], ["O", 0.2681, 0.7745, 0.4951], ["O", 0.3491, 0.8608, 0.562], ["Y", 0.2958, 0.2924, 0.6656], ["Y", 0.5449, 0.3895, 0.5994], ["Y", 0.7777, 0.6031, 0.8591], ["O", 0.8293, 0.7833, 0.8534], ["O", 0.2734, 0.67, 0.7903], ["O", 0.5383, 0.8046, 0.7083], ["O", 0.6188, 0.214, 0.5765], ["Y", 0.7689, 0.9651, 0.5074], ["Y", 0.2737, 0.3228, 0.8575], ["O", 0.1348, 0.9175, 0.8101], ["O", 0.2019, 0.4892, 0.5488], ["O", 0.6272, 0.0763, 0.4614], ["O", 0.4483, 0.3444, 0.5368], ["Y", 0.337, 0.5351, 0.7433], ["Y", 0.7567, 0.7694, 0.9448], ["Y", 0.5441, 0.4728, 0.5009], ["Y", 0.0144, 0.5076, 0.5583], ["Y", 0.6734, 0.9034, 0.8526], ["O", 0.9888, 0.9464, 0.6465], ["O", 0.2108, 0.1469, 0.6296], ["O", 0.0023, 0.1847, 0.9447], ["Y", 0.2913, 0.661, 0.5614], ["O", 0.8173, 0.7975, 0.747], ["O", 0.5174, 0.9934, 0.6358], ["O", 0.4074, 0.9819, 0.4751], ["O", 0.1789, 0.404, 0.9166], ["O", 0.5157, 0.3652, 0.9485], ["Y", 0.9795, 0.8218, 0.5932], ["O", 0.866, 0.8882, 0.4563], ["O", 0.7697, 0.2169, 0.8811], ["O", 0.6067, 0.152, 0.9693], ["O", 0.6131, 0.7737, 0.8997], ["O", 0.7128, 0.603, 0.706], ["O", 0.4176, 0.8536, 0.9822], ["Y", 0.1078, 0.589, 0.8195], ["Y", 0.7838, 0.2955, 0.5518], ["Y", 0.0863, 0.1194, 0.8062], ["O", 0.8346, 0.1518, 0.6013], ["O", 0.1905, 0.4376, 0.6941], ["O", 0.5845, 0.5423, 0.861], ["Y", 0.2267, 0.9746, 0.5133], ["O", 0.638, 0.6321, 0.621], ["Y", 0.4381, 0.8625, 0.9156], ["O", 0.0909, 0.9632, 0.5643], ["O", 0.9016, 0.3817, 0.9686], ["O", 0.0094, 0.2014, 0.67], ["O", 0.1119, 0.7024, 0.8744], ["Y", 0.039, 0.3279, 0.7232], ["O", 0.6762, 0.7878, 0.4992], ["O", 0.9294, 0.2164, 0.7729], ["O", 0.0186, 0.4659, 0.7723], ["O", 0.0595, 0.2589, 0.5532], ["O", 0.9673, 0.6415, 0.6728], ["O", 0.6139, 0.6699, 0.9811], ["O", 0.6726, 0.3745, 0.652], ["Y", 0.1677, 0.6116, 0.6576], ["Y", 0.671, 0.0308, 0.5995], ["Y", 0.5862, 0.1984, 0.9017], ["O", 0.6823, 0.3249, 0.7764], ["Y", 0.6348, 0.7231, 0.7571], ["O", 0.6527, 0.3057, 0.4938], ["Y", 0.4099, 0.9821, 0.8174], ["O", 0.5321, 0.0891, 0.7742], ["O", 0.548, 0.8195, 0.8108], ["O", 0.4686, 0.4976, 0.6947], ["Y", 0.8871, 0.0832, 0.9055], ["Y", 0.3414, 0.9977, 0.6085], ["O", 0.2766, 0.5157, 0.8508], ["O", 0.4147, 0.1825, 0.6984], ["Y", 0.8737, 0.9261, 0.7005], ["O", 0.8737, 0.6458, 0.5791], ["Y", 0.5426, 0.4091, 0.8143], ["Y", 0.8788, 0.3745, 0.8062], ["Y", 0.9347, 0.8676, 0.8032], ["Y", 0.4573, 0.9817, 0.7027], ["Y", 0.4912, 0.6675, 0.6625], ["Y", 0.4784, 0.8324, 0.5128], ["O", 0.2259, 0.2515, 0.4887], ["O", 0.8007, 0.894, 0.5711], ["O", 0.4154, 0.4242, 0.4501], ["O", 0.8629, 0.4062, 0.7022], ["O", 0.2578, 0.9554, 0.9301], ["Y", 0.0337, 0.2342, 0.4891], ["O", 0.1731, 0.1887, 0.7387], ["Y", 0.2659, 0.3064, 0.5546], ["Y", 0.6926, 0.6711, 0.5594], ["O", 0.3397, 0.8428, 0.8579]]}, "structure_after_r2scan": {"lattice_angstrom": [[11.355, 0.0, 0.0], [0.0, 11.355, 0.0], [0.0, 0.0, 32.689]], "sites_fractional": [["Ga", 0.9789, 0.9703, 0.4355], ["In", 0.2942, 0.2949, 0.4367], ["Ga", 0.0004, 0.4971, 0.4374], ["In", 0.2277, 0.7211, 0.4382], ["Ga", 0.4992, 0.0082, 0.4328], ["In", 0.7274, 0.2192, 0.4497], ["Ga", 0.5119, 0.5042, 0.4166], ["In", 0.7242, 0.7368, 0.4433], ["P", 0.1167, 0.3744, 0.3949], ["P", 0.3871, 0.1375, 0.3912], ["P", 0.1104, 0.8618, 0.3926], ["P", 0.3777, 0.6344, 0.3876], ["P", 0.6282, 0.355, 0.3893], ["P", 0.8829, 0.129, 0.3967], ["P", 0.6083, 0.8681, 0.3928], ["P", 0.8845, 0.6291, 0.3984], ["Ga", 0.9945, 0.246, 0.3489], ["In", 0.2499, 0.0002, 0.3505], ["Ga", 0.9967, 0.7451, 0.348], ["In", 0.2462, 0.4982, 0.3469], ["Ga", 0.5034, 0.2503, 0.3457], ["In", 0.7484, 0.9998, 0.351], ["Ga", 0.4996, 0.7555, 0.3461], ["In", 0.7536, 0.4976, 0.3497], ["P", 0.1144, 0.125, 0.3039], ["P", 0.3856, 0.375, 0.3039], ["P", 0.1144, 0.625, 0.3039], ["P", 0.3856, 0.875, 0.3039], ["P", 0.6144, 0.125, 0.3039], ["P", 0.8856, 0.375, 0.3039], ["P", 0.6144, 0.625, 0.3039], ["P", 0.8856, 0.875, 0.3039], ["Ga", 0.0, 0.0, 0.2605], ["In", 0.25, 0.25, 0.2605], ["Ga", 0.0, 0.5, 0.2605], ["In", 0.25, 0.75, 0.2605], ["Ga", 0.5, 0.0, 0.2605], ["In", 0.75, 0.25, 0.2605], ["Ga", 0.5, 0.5, 0.2605], ["In", 0.75, 0.75, 0.2605], ["P", 0.1144, 0.375, 0.2171], ["P", 0.3856, 0.125, 0.2171], ["P", 0.1144, 0.875, 0.2171], ["P", 0.3856, 0.625, 0.2171], ["P", 0.6144, 0.375, 0.2171], ["P", 0.8856, 0.125, 0.2171], ["P", 0.6144, 0.875, 0.2171], ["P", 0.8856, 0.625, 0.2171], ["Ga", 0.0, 0.25, 0.1737], ["In", 0.25, 0.0, 0.1737], ["Ga", 0.0, 0.75, 0.1737], ["In", 0.25, 0.5, 0.1737], ["Ga", 0.5, 0.25, 0.1737], ["In", 0.75, 0.0, 0.1737], ["Ga", 0.5, 0.75, 0.1737], ["In", 0.75, 0.5, 0.1737], ["P", 0.1144, 0.125, 0.1303], ["P", 0.3856, 0.375, 0.1303], ["P", 0.1144, 0.625, 0.1303], ["P", 0.3856, 0.875, 0.1303], ["P", 0.6144, 0.125, 0.1303], ["P", 0.8856, 0.375, 0.1303], ["P", 0.6144, 0.625, 0.1303], ["P", 0.8856, 0.875, 0.1303], ["Ga", 0.0005, 0.9998, 0.085], ["In", 0.255, 0.2426, 0.0845], ["Ga", 0.9982, 0.4961, 0.0867], ["In", 0.2486, 0.7534, 0.0871], ["Ga", 0.4974, 0.0089, 0.085], ["In", 0.7502, 0.2503, 0.0856], ["Ga", 0.5057, 0.4949, 0.0878], ["In", 0.7575, 0.7465, 0.0863], ["P", 0.1008, 0.356, 0.0427], ["P", 0.3915, 0.1334, 0.0352], ["P", 0.1224, 0.8819, 0.0413], ["P", 0.3877, 0.6169, 0.0464], ["P", 0.6315, 0.3921, 0.0418], ["P", 0.8746, 0.1172, 0.0396], ["P", 0.6271, 0.8876, 0.0467], ["P", 0.8954, 0.6244, 0.0424], ["Ga", 0.9604, 0.2557, 0.9951], ["In", 0.2765, 0.9726, 0.9936], ["Ga", 0.0241, 0.7404, 0.9998], ["In", 0.2188, 0.5138, 0.0132], ["Ga", 0.5286, 0.2735, 0.9954], ["In", 0.7167, 0.0254, 0.9925], ["Ga", 0.5113, 0.7521, 0.0121], ["In", 0.7702, 0.5092, 0.9914], ["O", 0.3592, 0.3672, 0.7831], ["O", 0.0569, 0.2672, 0.8517], ["O", 0.6638, 0.4679, 0.5593], ["O", 0.7725, 0.9938, 0.8115], ["Y", 0.4062, 0.665, 0.8375], ["O", 0.8385, 0.1612, 0.5049], ["Y", 0.5051, 0.1591, 0.5229], ["O", 0.3856, 0.6563, 0.9136], ["O", 0.2694, 0.1373, 0.8246], ["O", 0.7506, 0.9703, 0.9315], ["Y", 0.6385, 0.4298, 0.7176], ["O", 0.1002, 0.6695, 0.5937], ["O", 0.3113, 0.9617, 0.7568], ["O", 0.2453, 0.6806, 0.7095], ["Y", 0.7117, 0.1231, 0.7683], ["Y", 0.183, 0.8102, 0.757], ["Y", 0.9885, 0.361, 0.9083], ["O", 0.4809, 0.6436, 0.5385], ["Y", 0.3469, 0.1878, 0.7626], ["O", 0.9747, 0.4411, 0.4878], ["O", 0.7593, 0.0786, 0.703], ["O", 0.9875, 0.0025, 0.8615], ["Y", 0.8191, 0.2397, 0.6648], ["O", 0.4563, 0.2948, 0.8632], ["O", 0.5154, 0.0183, 0.8783], ["Y", 0.0206, 0.1129, 0.6024], ["O", 0.7652, 0.5398, 0.7941], ["Y", 0.5453, 0.5555, 0.9278], ["O", 0.1391, 0.6384, 0.9776], ["O", 0.33, 0.1052, 0.551], ["O", 0.9349, 0.8015, 0.9605], ["O", 0.4954, 0.5733, 0.78], ["Y", 0.8895, 0.602, 0.7408], ["O", 0.8918, 0.4076, 0.6012], ["O", 0.5825, 0.9848, 0.544], ["O", 0.0177, 0.9433, 0.7375], ["O", 0.6119, 0.5835, 0.4524], ["Y", 0.8072, 0.5426, 0.6434], ["O", 0.928, 0.4849, 0.8602], ["O", 0.0153, 0.7061, 0.7802], ["O", 0.0733, 0.0372, 0.4748], ["Y", 0.2083, 0.5887, 0.9143], ["Y", 0.1289, 0.0416, 0.6923], ["O", 0.7518, 0.5675, 0.9284], ["O", 0.3503, 0.3476, 0.6148], ["Y", 0.1407, 0.8844, 0.8786], ["O", 0.3305, 0.633, 0.6266], ["O", 0.2766, 0.9347, 0.6717], ["O", 0.2514, 0.7637, 0.4964], ["O", 0.337, 0.8568, 0.5623], ["Y", 0.2704, 0.2837, 0.6662], ["Y", 0.5323, 0.3776, 0.6035], ["Y", 0.7668, 0.5943, 0.859], ["O", 0.8155, 0.7771, 0.8592], ["O", 0.2604, 0.6616, 0.7921], ["O", 0.5221, 0.7978, 0.7111], ["O", 0.6087, 0.2085, 0.5794], ["Y", 0.7628, 0.9644, 0.5105], ["Y", 0.2611, 0.317, 0.8607], ["O", 0.1219, 0.9126, 0.8119], ["O", 0.1922, 0.4848, 0.5507], ["O", 0.6186, 0.0744, 0.4648], ["O", 0.4391, 0.3403, 0.5396], ["Y", 0.3275, 0.5308, 0.7441], ["Y", 0.7609, 0.7684, 0.9397], ["Y", 0.5363, 0.4696, 0.5053], ["Y", 0.0054, 0.5123, 0.5602], ["Y", 0.6587, 0.8997, 0.855], ["O", 0.9814, 0.9438, 0.6488], ["O", 0.1982, 0.1349, 0.63], ["O", 0.9825, 0.1859, 0.9445], ["Y", 0.2833, 0.6555, 0.5638], ["O", 0.8041, 0.7935, 0.7516], ["O", 0.5092, 0.9854, 0.6381], ["O", 0.3989, 0.9671, 0.4751], ["O", 0.1684, 0.4011, 0.92], ["O", 0.5128, 0.3659, 0.9491], ["Y", 0.9715, 0.8186, 0.5958], ["O", 0.8584, 0.8846, 0.4585], ["O", 0.758, 0.2311, 0.8772], ["O", 0.6101, 0.1546, 0.9686], ["O", 0.5975, 0.7714, 0.9022], ["O", 0.7053, 0.5999, 0.7083], ["O", 0.4174, 0.8533, 0.9833], ["Y", 0.095, 0.5798, 0.8218], ["Y", 0.7763, 0.2933, 0.5562], ["Y", 0.0777, 0.1129, 0.8073], ["O", 0.8246, 0.153, 0.605], ["O", 0.1785, 0.4347, 0.6964], ["O", 0.5734, 0.5393, 0.8621], ["Y", 0.219, 0.9714, 0.5164], ["O", 0.6364, 0.6398, 0.6244], ["Y", 0.4264, 0.8607, 0.9164], ["O", 0.0833, 0.9567, 0.5662], ["O", 0.893, 0.386, 0.9713], ["O", 0.0062, 0.2008, 0.672], ["O", 0.1015, 0.6982, 0.8762], ["Y", 0.029, 0.3238, 0.7269], ["O", 0.6712, 0.7865, 0.5028], ["O", 0.9175, 0.209, 0.7747], ["O", 0.0051, 0.4583, 0.7753], ["O", 0.0522, 0.2482, 0.5543], ["O", 0.9541, 0.644, 0.6752], ["O", 0.6202, 0.6681, 0.9819], ["O", 0.6675, 0.3686, 0.6538], ["Y", 0.1566, 0.6079, 0.6598], ["Y", 0.6634, 0.0279, 0.6028], ["Y", 0.5778, 0.2015, 0.9014], ["O", 0.6674, 0.3139, 0.7766], ["Y", 0.6214, 0.7178, 0.7589], ["O", 0.6464, 0.3044, 0.4976], ["Y", 0.3981, 0.9765, 0.8176], ["O", 0.5193, 0.0782, 0.772], ["O", 0.5363, 0.8147, 0.8126], ["O", 0.4645, 0.4969, 0.6964], ["Y", 0.8749, 0.0919, 0.901], ["Y", 0.3329, 0.9934, 0.6104], ["O", 0.2645, 0.5084, 0.8531], ["O", 0.3888, 0.1725, 0.6982], ["Y", 0.8657, 0.9122, 0.7023], ["O", 0.8658, 0.6458, 0.58], ["Y", 0.5316, 0.4055, 0.8149], ["Y", 0.8655, 0.362, 0.8099], ["Y", 0.9221, 0.8623, 0.807], ["Y", 0.4437, 0.9754, 0.7047], ["Y", 0.4839, 0.6645, 0.664], ["Y", 0.4764, 0.832, 0.5165], ["O", 0.2184, 0.2469, 0.4898], ["O", 0.7978, 0.9003, 0.574], ["O", 0.4107, 0.4263, 0.453], ["O", 0.8546, 0.403, 0.7043], ["O", 0.2475, 0.9487, 0.9321], ["Y", 0.0269, 0.2238, 0.491], ["O", 0.1596, 0.1825, 0.7421], ["Y", 0.2553, 0.3011, 0.5561], ["Y", 0.6836, 0.6658, 0.5621], ["O", 0.3275, 0.8399, 0.8587]]}, "definitions": "The barrier for holes is the channel's valence edge less the insulator's, and that for electrons is the insulator's conduction edge less the channel's. By our own rule, the glass's valence edge passes over one filled level for every 20 anions, which in oxides usually puts it 0.2 to 0.7 eV under the highest, and with nitrogen can put it further. Its conduction edge passes over up to as many empty levels that are spread over fewer than ten atoms.", "run_times": ["r²SCAN and HSE06 on the channel's crystal in our DFT code (8 atoms): 85 s on 16 vCPUs (Intel Xeon).", "melt, quench and vibrations of the glass with PET-MAD, 6 runs (100 atoms): 794 to 1,457 s each on 4 vCPUs (AMD EPYC, Intel Xeon).", "r²SCAN relaxation of the glass in our DFT code, 6 runs (100 atoms): 71 to 793 s each on 16 vCPUs (AMD EPYC, Intel Xeon).", "levels of the glass in our DFT code, once with HSE06 and twice with dielectric-dependent PBE0, 6 runs (100 atoms): 268 to 374 s each on 16 vCPUs (AMD EPYC, Intel Xeon).", "melt and quench of the insulator on the channel with PET-MAD, 10 runs (225 atoms): 661 to 2,100 s each on 16 vCPUs (AMD EPYC, Intel Xeon).", "r²SCAN relaxation of the stack in our DFT code, 10 runs (225 atoms): 204 to 579 s each on 16 vCPUs (AMD EPYC, Intel Xeon)."]}